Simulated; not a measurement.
{"formula": "CsLiSO4", "space_group": "P2_1/c", "property": "orbital make-up of the electronic states", "method": {"name": "r²SCAN, with Löwdin's projections of the states", "program": "our DFT code", "known_error": "In our tests on 61 crystals, our DFT code and VASP agreed within 0.05 eV on a centre and 1 point on a share nine times in ten, but another choice of orbitals often changes a share by 10 to 60% of itself, and typically moves a centre by 0.1 eV, or by 0.3 for an early metal's d and 0.7 for a metal's p."}, "notes": ["Our DFT code projects the states on free atoms' orbitals, made orthogonal by Löwdin's method, and our own script averages over energy, so counts and shares are approximate.", "A shell's centre is the mean energy of the middle 80% of its filled states, over all its element's atoms, and its marks are the means around their 10% and 90% points. Its count includes its share of the bonds, so a formally empty shell has one too.", "What a shell has below the lowest energy that is counted, as in the 2s bands of N, O and F, is left out, so its count can be short.", "Energies are from the valence-band top, and states are counted down to −12 eV, or −17 for Cs 5p. A shell may have gaps between its marks, so its centre is a mean and needn't be a level. Weight in a distant band can pull a mark far out, and the centre too.", "The shares of the highest filled and the lowest empty state are means over any states that are degenerate with them. Those within 0.3 eV can differ, since a flatter band nearby can outweigh that state.", "The empty d shell of Cs isn't projected on, so the other atoms' shares take in part of that weight.", "These states are calculated without spin–orbit coupling, which would split Cs 5p.", "The remaining notes are on the crystal's structure and ground state.", "The gap in r²SCAN is typically 20 to 30% too narrow, by our tests."], "caution": "Some of these results are doubtful; see the notes after them.", "structure": {"cell": {"a": 5.44, "b": 8.904, "c": 10.833, "beta": 119.86}, "sites": [["Cs", "4e", 0.0358, -0.0012, 0.2801], ["Li", "4e", 0.3381, 0.6781, 0.5846], ["S", "4e", 0.3271, 0.2013, 0.0815], ["O", "4e", 0.0362, 0.2532, 0.9788], ["O", "4e", 0.3359, 0.0358, 0.0862], ["O", "4e", 0.4087, 0.2392, 0.7243], ["O", "4e", 0.4742, 0.7415, 0.964]], "relaxed_in": "r²SCAN", "starting_structure": "a calculated one from the Materials Project"}, "values": {"filled_shells": {"Cs 5p": {"electrons_per_atom": 6.0, "centre_eV": -5.97, "lower_mark_eV": -6.4, "upper_mark_eV": -5.1}, "S 3p": {"electrons_per_atom": 1.2, "centre_eV": -5.84, "lower_mark_eV": -6.4, "upper_mark_eV": -3.9}, "O 2p": {"electrons_per_atom": 5.0, "centre_eV": -2.48, "lower_mark_eV": -6.4, "upper_mark_eV": -0.2}}, "shares_within_0.3_eV_of_the_valence_band_top_percent": {"O 2p": 99, "the rest": 1}, "shares_within_0.3_eV_of_the_conduction_band_bottom_percent": {"O 2p": 2, "the rest": 98}, "shares_of_the_highest_filled_state_percent": {"O 2p": 99, "the rest": 1}, "shares_of_the_lowest_empty_state_percent": {"O 2p": 1, "the rest": 99}}, "ground_state": {"method": "r²SCAN", "program": "our DFT code", "energy_above_hull_meV_per_atom": 0, "magnetic_order": "none"}, "notes_on_the_results": {"notes": ["The highest energy at which Cs 5p holds most of the states is −5.93 eV, with no empty range between that and the next filled states.", "The rest of the states lies in shells that aren't named, such as most elements' outer s, or in no orbital, as between the atoms. At the conduction-band bottom it is so large that the named shells are a poor description. Most metals' empty p shells aren't projected on, so their neighbours' counts and shares take in part of that weight."]}, "run_times": {"this_property": ["Our DFT code, r²SCAN single point with density of states (28 atoms, 45 k-points, 420-point k-mesh for the density of states): 49 s on 16 vCPUs (AMD EPYC)."]}}